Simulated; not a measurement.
{"formula": "LiIn2S3I", "space_group": "Cm", "property": "orbital make-up of the electronic states", "method": {"name": "r²SCAN+rVV10, with Löwdin's projections of the states", "program": "our DFT code", "known_error": "In our tests on 61 crystals, our DFT code and VASP agreed within 0.05 eV on a centre and 1 point on a share nine times in ten, but another choice of orbitals often changes a share by 10 to 60% of itself, and typically moves a centre by 0.1 eV, or by 0.3 for an early metal's d and 0.7 for a metal's p."}, "notes": ["Our DFT code projects the states on free atoms' orbitals, made orthogonal by Löwdin's method, and our own script averages over energy, so counts and shares are approximate.", "A shell's centre is the mean energy of the middle 80% of its filled states, over all its element's atoms, and its marks are the means around their 10% and 90% points. Its count includes its share of the bonds, so a formally empty shell has one too.", "Energies are from the valence-band top, and states are counted down to −17 eV. A shell may have gaps between its marks, so its centre is a mean and needn't be a level. Weight in a distant band can pull a mark far out, and the centre too.", "The shares of the highest filled and the lowest empty state are means over any states that are degenerate with them. Those within 0.3 eV can differ, since a flatter band nearby can outweigh that state.", "The rest of the states lies in shells that aren't named, such as most elements' outer s, or in no orbital, as between the atoms. Most metals' empty p shells aren't projected on, so their neighbours' counts and shares take in part of that weight.", "These states are calculated without spin–orbit coupling, which would split I 5p and In 5p.", "The remaining notes are on the crystal's structure and ground state.", "The gap in r²SCAN+rVV10 is typically 20 to 30% too narrow, by our tests."], "values": {"filled_shells": {"In 5s": {"electrons_per_atom": 0.9, "centre_eV": -6.32, "lower_mark_eV": -12.6, "upper_mark_eV": -4.0}, "In 5p": {"electrons_per_atom": 1.5, "centre_eV": null, "lower_mark_eV": null, "upper_mark_eV": -1.8}, "S 3p": {"electrons_per_atom": 4.8, "centre_eV": -2.32, "lower_mark_eV": -4.9, "upper_mark_eV": -0.9}, "I 5p": {"electrons_per_atom": 5.3, "centre_eV": -1.7, "lower_mark_eV": -3.5, "upper_mark_eV": -0.4}}, "shares_within_0.3_eV_of_the_valence_band_top_percent": {"I 5p": 91, "S 3p": 7, "In 5p": 1, "the rest": 1}, "shares_within_0.3_eV_of_the_conduction_band_bottom_percent": {"In 5s": 38, "S 3p": 26, "I 5p": 6, "In 5p": 5, "the rest": 25}, "shares_of_the_highest_filled_state_percent": {"I 5p": 95, "S 3p": 4, "the rest": 1}, "shares_of_the_lowest_empty_state_percent": {"In 5s": 39, "S 3p": 24, "In 5p": 4, "I 5p": 4, "the rest": 29}}, "structure": {"cell": {"a": 13.418, "b": 3.979, "c": 7.119, "beta": 99.52}, "sites": [["Li", "2a", 0, 0, 0], ["In", "2a", 0.2673, 0, 0.7323], ["In", "2a", 0.5106, 0, 0.4942], ["S", "2a", 0.4524, 0, 0.8083], ["S", "2a", 0.7025, 0, 0.5371], ["S", "2a", 0.9495, 0, 0.3118], ["I", "2a", 0.2068, 0, 0.0783]], "relaxed_in": "r²SCAN+rVV10", "starting_structure": "a calculated one, made by putting other elements into a structure from the Materials Project or the Crystallography Open Database and relaxing it with the learned potential PET-OMat"}, "ground_state": {"method": "r²SCAN+rVV10", "program": "our DFT code", "energy_above_hull_meV_per_atom": 47, "magnetic_order": "none"}, "notes_on_the_results": {"notes": ["Part of In 5p lies far down, among the s bands, which pull its lower mark down to −12.4 eV, and can pull its centre too, which comes out at −5.50 eV, so neither is given as a value."]}, "run_times": {"this_property": ["Our DFT code, r²SCAN+rVV10 single point with density of states (7 atoms, 196 k-points, 1,800-point k-mesh for the density of states): 58 s on 16 vCPUs (Intel Xeon)."]}}